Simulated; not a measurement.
{"title": "A matched pair for the selective deposition of Ru: Ru(tmm)(CO)₃, with BuPO₃H₂ as the inhibitor, on oxidised Ru and on SiO₂", "precursor": "Ru(tmm)(CO)₃ [tricarbonyl(trimethylenemethane)ruthenium]", "inhibitor": "BuPO₃H₂ [butylphosphonic acid]", "co-reactant": "H₂ [hydrogen]", "series": ["Selective deposition: Ru(tmm)(CO)₃ [tricarbonyl(trimethylenemethane)ruthenium], after BuPO₃H₂ [butylphosphonic acid], on two surfaces. The first is each member in turn, and the second is amorphous SiO₂ with 4.1 OH per nm²", "Selective deposition: Ru(tmm)(CO)₃ [tricarbonyl(trimethylenemethane)ruthenium], after each inhibitor, on two surfaces. The first is a disordered RuO₂ layer on Ru(0001), with 3.8 OH per nm² (a model of ruthenium's native oxide), and the second is amorphous SiO₂ with 4.1 OH per nm²"], "method": "Plane-wave PAW DFT, on periodic slabs. Learned potentials quenched any glass and proposed the poses and paths, and r²SCAN+rVV10 refined the lowest, so it gives the structures, bond lengths and charges. The other functionals' energies are single points on those structures, with hybrids only where the slab has a gap. A lower pose or path may exist, and only a few sorts of first reaction were searched. On a layer those were up to three sorts at what is left of the surface, and one attack on the inhibitor.", "known_errors": "Such calculations failed our test of whether they predict a measured selectivity. A kinetic rule, which we fixed beforehand, turned their energies into a call of growth on one surface, on the other, or with no selectivity. It was right for 22 of 50 published cases (44%), where always saying “no selectivity” is right for 25. Of the 25 selective cases it got 6 and had 3 backwards, and it called 9 of the other 25 selective. Where all the functionals agreed it was right for 19 of 38. On 24 further cases it got 11, as does that same guess. This tests the slabs, the energies and that rule together, and says nothing of any one energy's accuracy. The simpler comparisons of rates that are given here weren't tested themselves, and neither they nor the methods' agreement should be read as a forecast of whether or where a film grows. Each surface is one small, ideal patch, which is taken to stay as it is. A rate is that of the most reactive site that was found, however scarce, so a face with few such sites can seem as reactive as one with many. Steps, grain boundaries, dirt, later reactions, the precursor's decomposition in the gas and the growth of nuclei are left out, so a ratio of first steps' rates isn't a film's selectivity. This method's transition states missed our check against measurements: r²SCAN+rVV10 put 18 of 19, mostly of small molecules on silicon and metals, lower against the gas than experiments do, and was off by 0.38 eV on average (76% of their mean size, or 3.7 decades in a rate at 250 °C), and rev-vdW-DF2 by 0.30 eV (59%). A second check judged r²SCAN+rVV10's mean errors by pass marks that we fixed beforehand. Its measurements are mostly of small molecules, and its desorptions mostly of weakly bound ones, near 200 K. The 55 free-energy barriers to desorption from metals were 22% off, mostly too high, which passes, but is no better than guessing one value for all (rev-vdW-DF2 was 30% off, mostly too low, and misses). Without Au and Ag r²SCAN+rVV10's error is 32%, which would miss. The 31 on bare oxides and graphite were 18% off, which passes (rev-vdW-DF2 was 29% off, and misses). The 20 prefactors of desorption were 1.5 decades off, mostly too high, which only just passes, but is no better than guessing one value for all. The 16 free-energy barriers to a first reaction on metals were 26% off, mostly too low, which misses (rev-vdW-DF2 was 26% off, mostly too low, and misses). The 14 free-energy barriers to a layer's decomposition on metals were 51% off, mostly too high, which misses, and is no better than guessing one value for all (rev-vdW-DF2 was 50% off, and misses). The worst was four times too high, in a perfect layer that left its fragments no free site, and 3 more layers gave no value. The 10 chances that a precursor reacts at a collision were 4.2 decades off, too high in 8, which misses, and is no better than guessing one value for all (rev-vdW-DF2 was 4.0 decades off, too high in 8, and misses). About half of those references are our estimates from the dose that saturates a face, whereas the calculation is for its best site. The 12 chances that H₂ or CH₄ reacts at a collision with a metal were 1.6 decades off, too high in 12, which passes (rev-vdW-DF2 was 1.0 decades off, too high in 10, and passes). The 43 full layers' densities were 27% off, which misses. On metals the outcome was right for 42 of 43 molecules that react on heating, and 18 of 27 that leave whole, which misses. Another 5 of its slowest cases hadn't ended. No rate was checked for a precursor of Mo, Ru or Hf, on a native oxide, or for any precursor on a layer. The SiO₂ slab isn't in its lowest form. The values here count from the slab as it was prepared, unless they say otherwise.", "definitions": "Energies are electronic ones, in eV, with no zero-point term. A binding energy, a top and a reaction energy count from the surface and the molecule apart, and are negative where they lie lower. A reaction's top is its highest saddle, or what stands in for one, and its products may lie higher still. Its barrier is that top above the whole molecule's bound state, as it's given. No barrier was searched between that state and the gas or a path's start, so the desorption barrier is taken as the binding's size. A reaction's values are those of the site where its path was followed, and its product may lie lower at another. A table of the fastest reaction's rates takes each method's own fastest at each temperature. But on a layer each reaction's way in from the gas was followed too, and gives the top where it's the harder step. A layer's loss counts from the intact layer, with any co-reactant apart. It's that of one of the better-held molecules, so a weaker one may go sooner, and the last ones later. A method that has no value for it is given r²SCAN+rVV10's in the fates. Those and the uptakes are a freshly dosed layer's, before any co-reactant. A star marks what is bound to the surface, and ·H a molecule or ligand that has taken up a hydrogen.", "rates": {"about": "Rates are by transition-state theory, from each named method's energies on r²SCAN+rVV10's structures, with a value for each temperature. The spread is the range of the methods' logarithms. rev-vdW-DF2 and optB88-vdW are close kin, so their agreement shows little. Gases are ideal, with their translation, rigid rotation, symmetry number and spin. Calculated vibrations are r²SCAN+rVV10's harmonic ones, of the whole molecule and of the surface's light atoms that it engages. A small imaginary one counts as real, and any under 50 cm⁻¹ is raised to that. Estimated vibrations come from a rule of ours, which turns a gas's rigid motions into soft vibrations and is fitted to calculated ones, so their prefactors are only typical ones. On 919 calculated states, most of them outside that fit, it misses the free energy's thermal part by 12% on average (about 13-fold in a rate at 280 °C), and by far more with bulky ligands, so it's shifted to match a like calculated state where there is one. For a bulky precursor that is bonded or reacting on an insulator's layer, that shift instead comes from fits of ours to how tightly its structure is held, made on about 4,000 calculated states. With each face left out in turn, they miss those states' thermal part by 5% on average (about threefold in a rate at 250 °C). They're less sure in the most crowded states, and at a top that is no saddle. On a conductor's layer the same fits are used, and are less sure, since they were made on insulators. They're corrected there by half of their mean miss on the clean face, for that precursor or else for others. Every site is taken to cover 0.2 nm², to match the calculated one, to ignore its neighbours and to trap each molecule that strikes it while it's empty. Desorption follows from that by detailed balance. “At once” marks a constant over kT/h, about 10¹³ s⁻¹, where this theory fails and no spread is given. A reaction's rate is how fast an unreacted site is converted for good, if that were its only reaction. A product can fall back until its by-product leaves, or until a further step uses it up, which is assumed to take a second. Only the time that a site spends unreacted is counted, so a rate can exceed that step's. A layer's group that leaves as a molecule counts as lost only once it's in the gas. The rate includes the wait for a molecule, so it can't exceed the collisions, and methods that all reach that limit may still differ on the barrier. Tunnelling, other conformers and a weakly bound molecule's free gliding are left out, so the spread isn't the whole error. These are single steps on an ideal face, and not rates of growth.", "celsius": [150, 250, 350], "pressures_Pa": {"precursor": 10, "inhibitor": 100, "co-reactant": 100}}, "surfaces": {"oxidised Ru": {"is": "a disordered RuO₂ layer on Ru(0001), with 3.8 OH per nm² (a model of ruthenium's native oxide)", "note": "This is one patch of 1.6 nm², whose sites differ from each other and from other patches', and it has many forms of much the same energy. Its thickness and oxygen content were set, and not calculated. In r²SCAN+rVV10 some of its Ru have weak moments, which weren't checked against a measurement.", "work_function_eV": {"r²SCAN+rVV10": 5.54}}, "SiO₂": {"is": "amorphous SiO₂ with 4.1 OH per nm²", "note": "This is one patch of 1.5 nm² of one glass, whose sites differ from each other and from other patches'. It has strained small rings, and hollows about 5 Å deep.", "its_form_here": "These are the values of another form of the surface, 0.02 eV below the prepared one in r²SCAN+rVV10, to which it relaxed once a molecule was taken off.", "slab's_band_edges_from_the_vacuum_eV": {"r²SCAN+rVV10": {"highest_filled": -7.92, "lowest_empty": -1.73}, "HSE06-D3(BJ)": {"highest_filled": -8.86, "lowest_empty": -1.55}}}}, "precursor_on_the_clean_surfaces": {"oxidised Ru": {"cell": "1.57 nm², 132 atoms before the gas, 1×1 k-points and 540 eV", "whole_molecule": {"held_by": "3 bonds between its C and the face's Ru and 1 bond between its Ru and the face's O", "shortest_distances_Å": {"its C to the face's Ru": 1.89, "its Ru to the face's O": 1.97}, "its_most_stretched_bond": "Ru–C, by 44%", "bader_charge_of_the_bound_molecule_e": 0.23, "binding_energy_eV": {"r²SCAN+rVV10": -1.14, "rev-vdW-DF2": -0.59, "optB88-vdW": -0.79, "spread": "0.55 eV (48%)"}, "vibrations": "calculated", "desorption": {"log10_prefactor_per_second_at_250_C": 19.6, "log10_rate_constant_per_second": {"r²SCAN+rVV10": [7.1, 9.5, 11.1], "rev-vdW-DF2": ["at once", "at once", "at once"], "optB88-vdW": [11.3, 12.9, "at once"]}}}, "fastest_reaction_by_r²SCAN+rVV10_at_250_C": {"equation": "O–H* + Ru(tmm)(CO)₃ → O–Ru(CO)₃(tmm·H)*", "sort": "addition of the face's O–H to its tmm ligand and its Ru", "lengths_at_its_top_Å": {"O–H, parting": 1.0, "H–C, forming": 1.8, "Ru–O, forming": 2.73}, "bader_charge_of_the_gas's_atoms_at_its_end_e": 0.48, "barrier_eV": {"r²SCAN+rVV10": 1.05, "rev-vdW-DF2": 0.7, "optB88-vdW": 0.6, "spread": "0.45 eV (43%)"}, "top_eV": {"r²SCAN+rVV10": -0.09, "rev-vdW-DF2": 0.11, "optB88-vdW": -0.19, "spread": "0.30 eV"}, "reaction_energy_eV": {"r²SCAN+rVV10": -1.54, "rev-vdW-DF2": -1.25, "optB88-vdW": -1.56, "spread": "0.31 eV (20%)"}, "vibrations": "calculated", "log10_prefactor_per_second_at_250_C": 14.5}, "log10_rate_of_the_fastest_reaction_per_site_per_second": {"r²SCAN+rVV10": [-0.5, -0.7, -2.3], "rev-vdW-DF2": [-2.8, -3.0, -4.6], "optB88-vdW": [0.7, -0.1, -2.2], "spread": [3.5, 2.9, 2.4]}, "other_reactions": [{"equation": "Ru(tmm)(CO)₃ → Ru(tmm)(CO)₂* + CO*, and then CO leaves to the gas", "r²SCAN+rVV10": {"reaction_energy_with_the_by_product_in_the_gas_eV": 0.74}}, {"equation": "Ru(tmm)(CO)₃ → C₇H₅O₃Ru* + H*, by C–H scission", "r²SCAN+rVV10": {"reaction_energy_eV": -0.24}}, {"equation": "Ru(tmm)(CO)₃ → Ru(tmm)(CO)₂* + CO", "r²SCAN+rVV10": {"reaction_energy_with_the_by_product_in_the_gas_eV": 0.33, "the_same_with_the_product_settled_to_a_lower_form_which_the_rates_do_not_use_eV": -0.47}}, {"equation": "Ru(tmm)(CO)₃ → Ru(CO)₃* + tmm*", "r²SCAN+rVV10": {"reaction_energy_eV": -0.67}}]}, "SiO₂": {"cell": "1.45 nm², 101 atoms before the gas, 1×1 k-points and 540 eV", "whole_molecule": {"held_by": "1 hydrogen bond between its O and the face's H", "shortest_distances_Å": {"its O to the face's H": 2.04}, "bader_charge_of_the_bound_molecule_e": 0.04, "binding_energy_eV": {"r²SCAN+rVV10": -0.86, "rev-vdW-DF2": -0.73, "optB88-vdW": -1.06, "HSE06-D3(BJ)": -0.93, "ωB97M-V": -0.89, "spread": "0.33 eV (38%)"}, "vibrations": "calculated", "desorption": {"log10_prefactor_per_second_at_250_C": 17.6, "log10_rate_constant_per_second": {"r²SCAN+rVV10": [8.8, 10.5, 11.6], "rev-vdW-DF2": [10.3, 11.7, 12.7], "optB88-vdW": [6.3, 8.5, 9.9], "HSE06-D3(BJ)": [7.9, 9.8, 11.0], "ωB97M-V": [8.4, 10.2, 11.4], "spread": [4.0, 3.2, 2.8]}}}, "fastest_reaction_by_r²SCAN+rVV10_at_250_C": {"equation": "O–H* + Ru(tmm)(CO)₃ → O–Ru(CO)₃(tmm·H)*", "doubts": ["Some of these results are doubtful; see the notes after them."], "sort": "addition of the face's O–H to its tmm ligand and its Ru", "lengths_at_its_top_Å": {"O–H, parting": 1.51, "H–C, forming": 1.3, "Ru–O, forming": 3.41}, "bader_charge_of_the_gas's_atoms_at_its_end_e": 0.73, "barrier_eV": {"r²SCAN+rVV10": 1.03, "rev-vdW-DF2": 0.96, "optB88-vdW": 0.96, "HSE06-D3(BJ)": 1.05, "ωB97M-V": 1.02, "spread": "0.09 eV (9%)"}, "top_eV": {"r²SCAN+rVV10": 0.17, "rev-vdW-DF2": 0.24, "optB88-vdW": -0.1, "HSE06-D3(BJ)": 0.12, "ωB97M-V": 0.13, "spread": "0.34 eV (200%)"}, "reaction_energy_eV": {"r²SCAN+rVV10": -1.23, "rev-vdW-DF2": -1.05, "optB88-vdW": -1.39, "HSE06-D3(BJ)": -1.19, "ωB97M-V": -1.33, "spread": "0.34 eV (28%)"}, "vibrations": "calculated", "log10_prefactor_per_second_at_250_C": 12.0, "notes_on_the_results": {"doubts": ["By r²SCAN+rVV10 at 250 °C its product mostly falls back, so its rate rests on the assumed further step, and would be higher if that is quicker.", "Its reaction energy is that of a lower form of the product, to which no way was calculated."]}}, "log10_rate_of_the_fastest_reaction_per_site_per_second": {"r²SCAN+rVV10": [-3.4, -3.8, -5.5], "rev-vdW-DF2": [-4.3, -5.5, -6.9], "optB88-vdW": [-0.3, -2.2, -4.2], "HSE06-D3(BJ)": [-2.8, -4.1, -5.8], "ωB97M-V": [-3.0, -3.0, -4.6], "spread": [4.0, 3.3, 2.7]}, "other_reactions": [{"equation": "Ru(tmm)(CO)₃ → Ru(tmm)(CO)₂* + CO", "doubts": ["Some of these results are doubtful; see the notes after them."], "r²SCAN+rVV10": {"reaction_energy_with_the_by_product_in_the_gas_eV": 0.93}, "notes_on_the_results": {"doubts": ["Its saddle is very loose, or another motion's."]}}]}}, "inhibitor_on_the_clean_surfaces": {"oxidised Ru": {"cell": "1.57 nm², 132 atoms before the gas, 1×1 k-points and 540 eV", "doubts": ["Some of these results are doubtful; see the notes after them."], "whole_molecule": {"held_by": "1 bond between its O and the face's Ru and 2 hydrogen bonds between its H and the face's O", "shortest_distances_Å": {"its O to the face's Ru": 2.06, "its H to the face's O": 1.51}, "its_most_stretched_bond": "O–H, by 6%", "bader_charge_of_the_bound_molecule_e": 0.12, "binding_energy_eV": {"r²SCAN+rVV10": -2.25, "rev-vdW-DF2": -1.76, "optB88-vdW": -2.08, "spread": "0.49 eV (22%)"}, "vibrations": "calculated", "desorption": {"log10_prefactor_per_second_at_250_C": 20.8, "log10_rate_constant_per_second": {"r²SCAN+rVV10": [-0.3, 3.1], "rev-vdW-DF2": [0.6, 4.4, 7.1], "optB88-vdW": [-3.3, 1.3, 4.4]}}}, "fastest_reaction_by_r²SCAN+rVV10_at_250_C": {"equation": "OH* + BuPO₃H₂ → O₂P(OH)Bu* + H₂O (one of its paths)", "sort": "condensation of its O–H with the face's O–H group", "lengths_at_its_top_Å": {"O–H, parting": 0.98, "H–O, forming": 2.27, "Ru–O, forming": 2.45}, "barrier_eV": {"r²SCAN+rVV10": 0.52, "rev-vdW-DF2": 0.58, "optB88-vdW": 0.61, "spread": "0.09 eV (17%)"}, "top_eV": {"r²SCAN+rVV10": -1.73, "rev-vdW-DF2": -1.18, "optB88-vdW": -1.48, "spread": "0.55 eV (32%)"}, "reaction_energy_with_the_by_product_in_the_gas_eV": {"r²SCAN+rVV10": -1.04, "rev-vdW-DF2": -0.62, "optB88-vdW": -0.88, "spread": "0.42 eV (40%)"}, "desorption_barrier_of_the_by_product_eV": {"r²SCAN+rVV10": 1.47, "rev-vdW-DF2": 1.27, "optB88-vdW": 1.31, "spread": "0.20 eV (14%)"}, "vibrations": "calculated and estimated", "log10_prefactor_per_second_at_250_C": 13.2}, "log10_rate_of_the_fastest_reaction_per_site_per_second": {"r²SCAN+rVV10": [3.7, 5.1], "rev-vdW-DF2": [3.8, 5.2, 5.2], "optB88-vdW": [3.1, 5.1]}, "other_reactions": [{"equation": "BuPO₃H₂ → O₂P(OH)Bu* + H*, by O–H scission", "doubts": ["Some of these results are doubtful; see the notes after them."], "r²SCAN+rVV10": {"reaction_energy_eV": -2.13}, "notes_on_the_results": {"doubts": ["At 250 °C its product mostly falls back.", "Another proposed path, which might be lower, came to nothing in DFT."]}}, {"equation": "OH* + BuPO₃H₂ → O₂P(OH)Bu* + H₂O (one of its paths)", "r²SCAN+rVV10": {"reaction_energy_with_the_by_product_in_the_gas_eV": -0.72}, "notes_on_the_results": {"doubts": ["No barrier was found."]}}], "notes_on_the_results": {"doubts": ["The search for poses also met a reacted state (BuPO₃H₂ → PC₄H₁₀O₃* + H*) at about -2.7 eV in r²SCAN+rVV10, below the bound molecule and every product on the surface that is given. No path to it is given, so the molecule may be held more firmly than these values and rates suggest."]}}, "SiO₂": {"cell": "1.45 nm², 101 atoms before the gas, 1×1 k-points and 540 eV", "whole_molecule": {"held_by": "2 hydrogen bonds between its O and the face's H and 2 hydrogen bonds between its H and the face's O", "shortest_distances_Å": {"its O to the face's H": 1.61, "its H to the face's O": 1.77}, "bader_charge_of_the_bound_molecule_e": 0.02, "binding_energy_eV": {"r²SCAN+rVV10": -1.62, "rev-vdW-DF2": -1.52, "optB88-vdW": -1.73, "HSE06-D3(BJ)": -1.7, "ωB97M-V": -1.57, "spread": "0.21 eV (13%)"}, "vibrations": "calculated", "desorption": {"log10_prefactor_per_second_at_250_C": 20.7, "log10_rate_constant_per_second": {"r²SCAN+rVV10": [2.3, 5.8, 8.2], "rev-vdW-DF2": [3.5, 6.8, 9.0], "optB88-vdW": [1.0, 4.8, 7.3], "HSE06-D3(BJ)": [1.3, 5.0, 7.5], "ωB97M-V": [2.9, 6.3, 8.6], "spread": [2.5, 2.0, 1.7]}}}, "fastest_reaction_by_r²SCAN+rVV10_at_250_C": {"equation": "OH* + BuPO₃H₂ → O₂P(OH)Bu* + H₂O", "sort": "condensation of its O–H with the face's O–H group", "lengths_at_its_top_Å": {"O–H, parting": 1.57, "Si–O, parting": 2.0, "H–O, forming": 1.0, "Si–O, forming": 1.71}, "barrier_eV": {"r²SCAN+rVV10": 0.97, "rev-vdW-DF2": 1.0, "optB88-vdW": 1.03, "HSE06-D3(BJ)": 1.06, "ωB97M-V": 0.96, "spread": "0.10 eV (10%)"}, "top_eV": {"r²SCAN+rVV10": -0.66, "rev-vdW-DF2": -0.52, "optB88-vdW": -0.7, "HSE06-D3(BJ)": -0.65, "ωB97M-V": -0.61, "spread": "0.18 eV (27%)"}, "reaction_energy_with_the_by_product_in_the_gas_eV": {"r²SCAN+rVV10": -0.85, "rev-vdW-DF2": -0.8, "optB88-vdW": -0.96, "HSE06-D3(BJ)": -0.97, "ωB97M-V": -0.88, "spread": "0.17 eV (20%)"}, "the_same_with_the_product_settled_to_a_lower_form_which_the_rates_do_not_use_eV": {"r²SCAN+rVV10": -1.06, "rev-vdW-DF2": -1.01, "optB88-vdW": -1.19, "HSE06-D3(BJ)": -1.18, "ωB97M-V": -1.04, "spread": "0.18 eV (17%)"}, "desorption_barrier_of_the_by_product_eV": {"r²SCAN+rVV10": 0.46, "rev-vdW-DF2": 0.36, "optB88-vdW": 0.41, "HSE06-D3(BJ)": 0.38, "ωB97M-V": 0.41, "spread": "0.10 eV (22%)"}, "vibrations": "calculated", "log10_prefactor_per_second_at_250_C": 12.1}, "log10_rate_of_the_fastest_reaction_per_site_per_second": {"r²SCAN+rVV10": [0.5, 2.1, 1.3], "rev-vdW-DF2": [0.1, 0.9, 0.2], "optB88-vdW": [-0.2, 2.0, 1.7], "HSE06-D3(BJ)": [-0.6, 1.7, 1.2], "ωB97M-V": [0.6, 1.7, 0.9], "spread": [1.2, 1.2, 1.5]}, "other_reactions": [{"equation": "BuPO₃H₂ → O₂P(OH)Bu* + H*, by O–H scission, opening one of the face's Si–O bonds", "doubts": ["Some of these results are doubtful; see the notes after them."], "r²SCAN+rVV10": {"reaction_energy_eV": -1.45}, "notes_on_the_results": {"doubts": ["At 250 °C its product mostly falls back.", "Its top has no imaginary vibration among the atoms that were moved, so it's very flat, or needs more of the face to move.", "Its reaction energy is that of a lower form of the product, to which no way was calculated."]}}]}}, "inhibitor_layers": {"oxidised Ru": {"form": "a layer of PC₄H₁₀O₃ from BuPO₃H₂, held by O–Ru bonds, in place of some of the face's OH (BuPO₃H₂ + OH* → PC₄H₁₀O₃* + H₂O)", "doubts": ["Some of these results are doubtful; see the notes after them."], "molecules_in_the_cell": 6, "molecules_per_nm2": 3.8, "height_Å": 6.1, "bonds_to_the_face": {"O–Ru": {"for_each_molecule": 2.0, "mean_Å": 2.1}}, "hydrogen_bonds": {"its O–H to the face's O": {"for_each_molecule": 0.2, "mean_Å": 2.11}}, "share_of_the_face_hidden_from_above": 0.95, "widest_opening_from_above_Å": 1.2, "widest_opening_with_one_missing_Å": 2.9, "energy_of_adding_the_first_eV": {"r²SCAN+rVV10": -1.86, "rev-vdW-DF2": -1.62, "optB88-vdW": -1.79, "spread": "0.24 eV (13%)"}, "loss_by_heat": {"equation": "C₄H₁₀O₃P* → C₄H₁₀O₂P* + O*", "doubts": ["An acid's layer on a metal may also decompose by C–H scission, which wasn't searched, and so may go far sooner than this.", "Some of these results are doubtful; see the notes after them."], "reaction_energy_eV": {"r²SCAN+rVV10": 1.98, "rev-vdW-DF2": 1.67, "optB88-vdW": 1.67, "spread": "0.31 eV (16%)"}, "vibrations": "calculated and estimated", "notes_on_the_results": {"doubts": ["By r²SCAN+rVV10 at 250 °C its product mostly falls back, so its rate of crossing is an upper limit on its decomposing by this path.", "In C₄H₁₀O₃P* → C₄H₁₀O₂P* + O* nothing was followed to the gas. Its products lie where the path ended, which may be far above their lowest places. So the molecule may decompose nearly as fast as it crosses that top."]}}, "notes_on_the_results": {"doubts": ["Its first molecule's energy is -1.86 eV in r²SCAN+rVV10, where the separate calculation of its reactions on the clean face gave -1.04, at another site or in another pose or cell.", "The layer with a hole lies 0.3 eV above the best packing of as many molecules, and one of its face's atoms is 1.4 Å from its place on the clean face. So the hole may be more reactive than a site that was never filled.", "The program warned of the cell with 3 molecules (changed order, unconfirmed state)."]}}, "SiO₂": {"form": "a layer of PC₄H₁₀O₃ from BuPO₃H₂, held by O–Si bonds, in place of some of the face's OH (BuPO₃H₂ + OH* → PC₄H₁₀O₃* + H₂O)", "molecules_in_the_cell": 5, "molecules_per_nm2": 3.4, "height_Å": 6.0, "bonds_to_the_face": {"O–Si": {"for_each_molecule": 1.0, "mean_Å": 1.62}}, "hydrogen_bonds": {"the face's O–H to its O": {"for_each_molecule": 0.2, "mean_Å": 1.59}, "its O–H to the face's O": {"for_each_molecule": 0.2, "mean_Å": 1.89}}, "share_of_the_face_hidden_from_above": 0.88, "widest_opening_from_above_Å": 2.2, "widest_opening_with_one_missing_Å": 2.9, "face's_protons_left_in_the_cell": {"O–H": 1}, "energy_of_adding_the_first_eV": {"r²SCAN+rVV10": -1.03, "rev-vdW-DF2": -1.0, "optB88-vdW": -1.17, "HSE06-D3(BJ)": -1.16, "ωB97M-V": -1.01, "spread": "0.17 eV (17%)"}, "loss_by_heat": {"equation": "C₄H₁₀O₃P* + H* → BuPO₃H₂", "doubts": ["Some of these results are doubtful; see the notes after them."], "note": "In r²SCAN+rVV10 its top is crossed far faster than this, and the rate is set by the escape of what leaves.", "reaction_energy_with_the_by_product_in_the_gas_eV": {"r²SCAN+rVV10": 3.76, "rev-vdW-DF2": 3.46, "optB88-vdW": 3.73, "HSE06-D3(BJ)": 3.72, "ωB97M-V": 3.72, "spread": "0.30 eV (8%)"}, "vibrations": "calculated", "notes_on_the_results": {"doubts": ["The layer is crowded, in that its weakest molecule gains 0.4 eV less than a lone one in r²SCAN+rVV10. Any one molecule's loss can relieve that, so a fast loss may only thin the layer.", "At the end of the path of C₄H₁₀O₃P* + H* → BuPO₃H₂, what should leave has given a proton away, and is still bonded to the face's Si. So that state isn't the equation's products, and no energy is given for those on the surface."]}}, "loss_by_H₂": {"equation": "C₄H₁₀O₃P* + H₂ → BuPO₃H₂ + H*", "doubts": ["Some of these results are doubtful; see the notes after them."], "vibrations": "calculated", "notes_on_the_results": {"doubts": ["The layer is crowded, in that its weakest molecule gains 0.4 eV less than a lone one in r²SCAN+rVV10. Any one molecule's loss can relieve that, so a fast loss may only thin the layer."]}}}}, "precursor_on_a_full_layer": {"oxidised Ru": {"cell": "1.57 nm², with 228 atoms in the slab and its layer, 1×1 k-points and a cutoff of 540 eV", "not_searched": ["The layer leaves no site for addition of the face's O–H to its tmm ligand and its Ru.", "The clean face's reaction Ru(tmm)(CO)₃ → Ru(CO)₃* + tmm* wasn't searched here.", "The clean face's reaction Ru(tmm)(CO)₃ → C₇H₅O₃Ru* + H*, by C–H scission wasn't searched here.", "The clean face's reaction Ru(tmm)(CO)₃ → Ru(tmm)(CO)₂* + CO*, and then CO leaves to the gas wasn't searched here."], "whole_molecule": {"held_by": "no bond or hydrogen bond, going by distances", "shortest_distances_Å": {"its H to an inhibitor's O": 2.29}, "height_of_its_Ru_above_the_undisturbed_layer's_highest_heavy_atom_Å": 1.1, "bader_charge_of_the_bound_molecule_e": -0.01, "binding_energy_eV": {"r²SCAN+rVV10": -0.73, "rev-vdW-DF2": -0.58, "optB88-vdW": -0.87, "spread": "0.29 eV (40%)"}, "vibrations": "estimated", "desorption": {"log10_prefactor_per_second_at_250_C": 17.6, "log10_rate_constant_per_second": {"r²SCAN+rVV10": [10.2, 11.7, 12.6], "rev-vdW-DF2": [11.9, 13.0, "at once"], "optB88-vdW": [8.5, 10.2, 11.4], "spread": [3.4, 2.8, null]}}}, "fastest_reaction_by_r²SCAN+rVV10_at_250_C": {"equation": "[C₄H₁₁O₃P]* + Ru(tmm)(CO)₃ → [C₄H₁₁O₃P]Ru(tmm)(CO)₂* + CO, where the inhibitor's group is in square brackets", "sort": "an attack at a lone pair of the inhibitor's O", "lengths_at_its_top_Å": {"Ru–C, parting": 2.93, "Ru–O, forming": 2.69}, "barrier_eV": {"r²SCAN+rVV10": 1.71, "rev-vdW-DF2": 2.02, "optB88-vdW": 1.83, "spread": "0.31 eV (18%)"}, "reaction_energy_with_the_by_product_in_the_gas_eV": {"r²SCAN+rVV10": 0.77, "rev-vdW-DF2": 1.16, "optB88-vdW": 0.77, "spread": "0.39 eV (51%)"}, "desorption_barrier_of_the_by_product_eV": {"r²SCAN+rVV10": 0.39, "rev-vdW-DF2": 0.34, "optB88-vdW": 0.42, "spread": "0.08 eV (21%)"}, "vibrations": "estimated", "log10_prefactor_per_second_at_250_C": 12.9}, "log10_rate_of_the_fastest_reaction_per_site_per_second": {"r²SCAN+rVV10": [-13.4, -11.0, -9.3], "rev-vdW-DF2": [-18.8, -15.3, -13.0], "optB88-vdW": [-13.1, -10.7, -9.1], "spread": [5.7, 4.6, 3.9]}}, "SiO₂": {"cell": "1.45 nm², with 181 atoms in the slab and its layer, 1×1 k-points and a cutoff of 540 eV", "whole_molecule": {"held_by": "no bond or hydrogen bond, going by distances", "shortest_distances_Å": {"its H to an inhibitor's O": 2.42}, "height_of_its_Ru_above_the_undisturbed_layer's_highest_heavy_atom_Å": -0.8, "bader_charge_of_the_bound_molecule_e": -0.01, "binding_energy_eV": {"r²SCAN+rVV10": -0.77, "rev-vdW-DF2": -0.65, "optB88-vdW": -0.97, "HSE06-D3(BJ)": -0.75, "ωB97M-V": -0.83, "spread": "0.32 eV (42%)"}, "vibrations": "estimated", "desorption": {"log10_prefactor_per_second_at_250_C": 17.6, "log10_rate_constant_per_second": {"r²SCAN+rVV10": [11.0, 12.3, "at once"], "rev-vdW-DF2": [12.4, "at once", "at once"], "optB88-vdW": [8.6, 10.3, 11.5], "HSE06-D3(BJ)": [11.2, 12.5, "at once"], "ωB97M-V": [10.3, 11.7, 12.6], "spread": [3.8, null, null]}}}, "fastest_reaction_by_r²SCAN+rVV10_at_250_C": {"equation": "[C₄H₁₀O₃P]* + Ru(tmm)(CO)₃ → [C₄H₁₀O₃P]Ru(tmm)(CO)₂* + CO, where the inhibitor's group is in square brackets", "doubts": ["Some of these results are doubtful; see the notes after them."], "sort": "an attack at a lone pair of the inhibitor's O", "lengths_at_its_top_Å": {"Ru–C, parting": 2.68, "Ru–O, forming": 2.78}, "barrier_eV": {"r²SCAN+rVV10": 1.89, "rev-vdW-DF2": 1.95, "optB88-vdW": 1.79, "HSE06-D3(BJ)": 1.96, "ωB97M-V": 1.73, "spread": "0.23 eV (12%)"}, "reaction_energy_with_the_by_product_in_the_gas_eV": {"r²SCAN+rVV10": 0.86, "rev-vdW-DF2": 1.02, "optB88-vdW": 0.65, "HSE06-D3(BJ)": 0.88, "ωB97M-V": 0.49, "spread": "0.53 eV (62%)"}, "desorption_barrier_of_the_by_product_eV": {"r²SCAN+rVV10": 0.28, "rev-vdW-DF2": 0.23, "optB88-vdW": 0.37, "HSE06-D3(BJ)": 0.29, "ωB97M-V": 0.31, "spread": "0.14 eV (50%)"}, "vibrations": "estimated", "log10_prefactor_per_second_at_250_C": 12.7, "notes_on_the_results": {"doubts": ["Its saddle wasn't followed down to the reactants and the products."]}}, "log10_rate_of_the_fastest_reaction_per_site_per_second": {"r²SCAN+rVV10": [-15.5, -12.7, -10.8], "rev-vdW-DF2": [-17.6, -14.4, -12.2], "optB88-vdW": [-11.9, -9.8, -8.4], "HSE06-D3(BJ)": [-16.4, -13.5, -11.5], "ωB97M-V": [-12.8, -10.6, -9.0], "spread": [5.7, 4.6, 3.8]}}}, "precursor_on_a_layer_with_one_molecule_missing": {"oxidised Ru": {"cell": "1.57 nm², with 212 atoms in the slab and its layer, 1×1 k-points and a cutoff of 540 eV", "not_searched": ["The clean face's reaction Ru(tmm)(CO)₃ → Ru(CO)₃* + tmm* wasn't searched here.", "The clean face's reaction Ru(tmm)(CO)₃ → C₇H₅O₃Ru* + H*, by C–H scission wasn't searched here.", "The clean face's reaction Ru(tmm)(CO)₃ → Ru(tmm)(CO)₂* + CO*, and then CO leaves to the gas wasn't searched here."], "whole_molecule": {"held_by": "no bond or hydrogen bond, going by distances", "shortest_distances_Å": {"its O to an inhibitor's H": 2.55}, "height_of_its_Ru_above_the_undisturbed_layer's_highest_heavy_atom_Å": 0.4, "bader_charge_of_the_bound_molecule_e": -0.01, "binding_energy_eV": {"r²SCAN+rVV10": -0.59, "rev-vdW-DF2": -0.51, "optB88-vdW": -0.78, "spread": "0.27 eV (46%)"}, "vibrations": "estimated", "desorption": {"log10_prefactor_per_second_at_250_C": 17.6, "log10_rate_constant_per_second": {"r²SCAN+rVV10": [11.8, 13.0, "at once"], "rev-vdW-DF2": [12.8, "at once", "at once"], "optB88-vdW": [9.6, 11.2, 12.2], "spread": [3.2, null, null]}}}, "log10_rate_of_the_fastest_reaction_per_site_per_second": {"r²SCAN+rVV10": [-15.9, -13.1, -11.1], "rev-vdW-DF2": [-18.3, -15.1, -12.8], "optB88-vdW": [-13.4, -11.0, -9.4], "spread": [4.9, 4.1, 3.4]}, "notes_on_the_results": {"doubts": ["The search met a form of the layer that lies 0.54 eV below the one that it was given, and its energies count from that."]}}, "SiO₂": {"cell": "1.45 nm², with 165 atoms in the slab and its layer, 1×1 k-points and a cutoff of 540 eV", "not_searched": ["The products of loss of its CO to the gas didn't keep their bonds as DFT relaxed them."], "whole_molecule": {"held_by": "no bond or hydrogen bond, going by distances", "shortest_distances_Å": {"its O to an inhibitor's H": 2.55}, "height_of_its_Ru_above_the_undisturbed_layer's_highest_heavy_atom_Å": -2.1, "bader_charge_of_the_bound_molecule_e": 0.0, "binding_energy_eV": {"r²SCAN+rVV10": -0.7, "rev-vdW-DF2": -0.6, "optB88-vdW": -0.95, "HSE06-D3(BJ)": -0.71, "ωB97M-V": -0.81, "spread": "0.35 eV (50%)"}, "vibrations": "estimated", "desorption": {"log10_prefactor_per_second_at_250_C": 17.6, "log10_rate_constant_per_second": {"r²SCAN+rVV10": [10.5, 11.9, 12.8], "rev-vdW-DF2": [11.7, 12.9, "at once"], "optB88-vdW": [7.6, 9.5, 10.8], "HSE06-D3(BJ)": [10.4, 11.8, 12.7], "ωB97M-V": [9.2, 10.8, 11.9], "spread": [4.1, 3.4, null]}}}, "fastest_reaction_by_r²SCAN+rVV10_at_250_C": {"equation": "[C₄H₁₀O₃P]* + Ru(tmm)(CO)₃ → [C₄H₁₀O₃P]Ru(tmm)(CO)₂* + CO, where the inhibitor's group is in square brackets", "doubts": ["Some of these results are doubtful; see the notes after them."], "sort": "an attack at a lone pair of the inhibitor's O", "lengths_at_its_top_Å": {"Ru–C, parting": 2.69, "Ru–O, forming": 2.71}, "barrier_eV": {"r²SCAN+rVV10": 1.74, "rev-vdW-DF2": 1.69, "optB88-vdW": 1.64, "HSE06-D3(BJ)": 1.74, "ωB97M-V": 1.64, "spread": "0.10 eV (6%)"}, "top_eV": {"r²SCAN+rVV10": 1.03, "rev-vdW-DF2": 1.09, "optB88-vdW": 0.69, "HSE06-D3(BJ)": 1.03, "ωB97M-V": 0.83, "spread": "0.40 eV (39%)"}, "reaction_energy_with_the_by_product_in_the_gas_eV": {"r²SCAN+rVV10": 0.84, "rev-vdW-DF2": 0.89, "optB88-vdW": 0.55, "HSE06-D3(BJ)": 0.76, "ωB97M-V": 0.49, "spread": "0.40 eV (48%)"}, "desorption_barrier_of_the_by_product_eV": {"r²SCAN+rVV10": 0.23, "rev-vdW-DF2": 0.21, "optB88-vdW": 0.29, "HSE06-D3(BJ)": 0.24, "ωB97M-V": 0.25, "spread": "0.08 eV (35%)"}, "vibrations": "estimated", "log10_prefactor_per_second_at_250_C": 13.1, "notes_on_the_results": {"doubts": ["Its saddle wasn't followed down to the reactants and the products."]}}, "log10_rate_of_the_fastest_reaction_per_site_per_second": {"r²SCAN+rVV10": [-13.5, -11.1, -9.4], "rev-vdW-DF2": [-14.2, -11.6, -9.8], "optB88-vdW": [-9.5, -7.8, -6.6], "HSE06-D3(BJ)": [-13.5, -11.0, -9.3], "ωB97M-V": [-11.1, -9.1, -7.7], "spread": [4.7, 3.8, 3.2]}, "other_reactions": [{"equation": "O–H* + Ru(tmm)(CO)₃ → O–Ru(CO)₃(tmm·H)*", "r²SCAN+rVV10": {"reaction_energy_eV": 0.03}, "notes_on_the_results": {"doubts": ["At 250 °C its product mostly falls back."]}}]}}, "comparison": {"about": "These are calculated steps on ideal slabs, and no forecast of whether or where a film grows, even where the methods agree. A rule that we built on such steps called 22 of 50 published cases of selective deposition rightly (44%), where always saying “no selectivity” gets 25. What follows comes from the same states as the rates above. The precursor's uptake is how often an empty site gains it for at least a second. Where the bound molecule stays that long, every collision is assumed to count, less any that a calculated saddle before that state turns back. Otherwise it's the collisions times the chance of its likeliest reaction that leaves its central atom there. It has a range where a product can fall back or carry that atom off, or where the whole molecule, if it ignored its neighbours, would fill most sites but leaves within a second, as the further step that uses that state up takes a second or no time. Where r²SCAN+rVV10 has a by-product leave within that second, its calculated exit is the further step, and gives no range. By our own criterion the inhibitor stays where a lone molecule takes the layer's form within 100 s at 100 Pa, and then can't return to the gas within a second. A form that loses an H to a metal, or an acidic one to a bare metallic nitride's N or a metal's adsorbed O (whose hop to the metal is assumed), stays instead unless it's over 0.2 eV uphill in free energy, with that H adsorbed or gone as H₂ at 0.1 Pa, and always where we lack the H's energy. The layer is then taken to be complete, unless heat removes one of its molecules, or takes one over the top of a scission on a metal (other than a β hydrogen's), within a second, which may only thin it, and the precursor then has no rate. Nor has it where a form that wouldn't last crosses such a top, or loses one of two fragments other than H, sooner than it returns to the gas. Otherwise, where no form stays the surface is taken to be clean, though a few molecules may still break there, and where only another form does, whose layer wasn't calculated, the precursor has no rate. A layer is full by our own cut-off on what a further molecule gains, and a missing molecule's site is as it was before the inhibitor came. Further bonds, cross-links and reactions of a molecule's leftover ligands are left out, and only a few sorts of loss were searched. A form that has given off a by-product is assumed not to return, though on a hydroxylated oxide it might, by taking a neighbouring OH's proton.", "the_inhibitor's_fate": {"oxidised Ru": {"note": "These leave out a possible way of decomposing, which wasn't searched.", "r²SCAN+rVV10": ["stays", "stays", "stays"], "rev-vdW-DF2": ["stays", "stays", "stays"], "optB88-vdW": ["stays", "stays", "stays"]}, "SiO₂": {"r²SCAN+rVV10": ["stays", "stays", "stays"], "rev-vdW-DF2": ["stays", "stays", "stays"], "optB88-vdW": ["stays", "stays", "stays"], "HSE06-D3(BJ)": ["stays", "stays", "stays"], "ωB97M-V": ["stays", "stays", "stays"]}}, "log10_of_the_precursor's_uptake_on_oxidised Ru_over_that_on_SiO₂": {"without the inhibitor": {"r²SCAN+rVV10": [2.9, 3.1, "0.5 to 4.8"], "rev-vdW-DF2": [1.5, "0.7 to 2.5", "-1.2 to 4.7"], "optB88-vdW": [1.0, "0.4 to 2.1", "-1.5 to 4.3"], "spread": [1.9, 2.7, 2.0]}}, "at_250_C": {"the inhibitor": "By r²SCAN+rVV10, on oxidised Ru the inhibitor stays, and on SiO₂ it stays. On oxidised Ru the layer may decompose far sooner than calculated, by a scission that wasn't searched. On oxidised Ru no rate is given for the layer's loss by H₂.", "without the inhibitor": "By r²SCAN+rVV10, on oxidised Ru the precursor is taken up by reacting (O–H* + Ru(tmm)(CO)₃ → O–Ru(CO)₃(tmm·H)*), at about 10^-1 s⁻¹. On oxidised Ru that reaction may have an easier way than the one that is given, so the rate may be too low. On SiO₂ the precursor is taken up by reacting (O–H* + Ru(tmm)(CO)₃ → O–Ru(CO)₃(tmm·H)*), at about 10^-4 s⁻¹. Its calculated uptake is at least tenfold faster on oxidised Ru by r²SCAN+rVV10, but left undecided between the two by rev-vdW-DF2 and optB88-vdW."}}, "run_times": {"about": "Measured hours of all the calculations that this pair draws on, most of which other records share. A card is a GPU.", "programs": ["dft", "dft", "PET-MAD-S 1.6.0", "PET-OMat-S 1.0.0", "dft-python", "dft-python", "simple-dftd3 1.7"], "r²SCAN+rVV10": {"core_hours": 6012.34, "card_hours": 5.58}, "rev-vdW-DF2": {"core_hours": 380.11}, "optB88-vdW": {"core_hours": 406.88}, "HSE06-D3(BJ)": {"core_hours": 3.78, "card_hours": 0.29}, "ωB97M-V": {"core_hours": 8.09, "card_hours": 0.62}, "searches, and other runs": {"core_hours": 3059.67, "card_hours": 0.33}}}